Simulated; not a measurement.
{"formula": "Ca3PdIn3Ge2", "space_group": "P-62m", "property": "relaxed structure and formation energy", "method": {"name": "r²SCAN", "program": "dft", "known_error": "On alloys and other crystals with few anions or none in our tests, it missed measured formation enthalpies by 0.05 eV per atom and volumes by 1.5% on average. Its competing phases and elements may have used any of our builds. Put on one zero, their energies agreed within 0.13 meV per atom in nine of ten, but about one magnetic run in fifty ended in another state."}, "notes": ["A learned potential took the relaxation's first steps, and DFT finished it. No distortion of lower symmetry was looked for, except any that an order of spins or orbitals brings, so the crystal may be unstable against one.", "The hull is built from a list of measured and predicted phases of these elements, in the same method. Most of those were relaxed by a learned potential and then loosely by DFT, which in a few left the potential's cell as it was.", "In our tests the cohesive energies of 22 transition metals missed by 0.4 eV per atom on average, and a compound carries its elements' errors in proportion.", "The states at the Fermi level are averaged over about 0.1 eV.", "Our list of phases has no other structure of this formula, so none was compared."], "values": {"formation_energy_eV_per_atom": -0.707, "energy_above_hull_meV_per_atom": 0, "cohesive_energy_eV_per_atom": 3.52, "band_gap_eV": 0.0, "states_at_fermi_level_per_eV_per_atom": 0.25, "unenhanced_sommerfeld_coefficient_mJ_per_K2_per_mol_of_atoms": 0.59, "density_g_per_cm3": 5.75, "volume_Å3_per_atom": 22.99, "magnetic_order": "none", "dimensions_of_bonding": 3, "is_polar": false, "nearest_neighbours_Å": {"In–Ge": 2.83, "Pd–In": 2.85, "Ca–Pd": 3.07}, "neighbours": {"Ca": "1 Pd at 3.07 Å, 4 Ge at 3.12 Å, 6 In (2 at 3.33 and 4 at 3.47 Å) and 4 Ca at 3.82 Å", "Pd": "6 In at 2.85 Å and 3 Ca at 3.07 Å", "In": "2 Ge at 2.83 Å, 2 Pd at 2.85 Å, 2 In at 3.10 Å and 6 Ca (2 at 3.33 and 4 at 3.47 Å)", "Ge": "3 In at 2.83 Å and 6 Ca at 3.12 Å"}, "lowest_mixture_of_other_formulas": [{"formula": "CaIn2", "space_group": "P6_3/mmc", "share_of_atoms": 0.333, "formation_energy_eV_per_atom": -0.594, "structure_is_from": "the Materials Project"}, {"formula": "Ca2PdGe3", "space_group": "P6/mmm", "share_of_atoms": 0.333, "formation_energy_eV_per_atom": -0.746}, {"formula": "CaPdIn2", "space_group": "Cmcm", "share_of_atoms": 0.222, "formation_energy_eV_per_atom": -0.715, "structure_is_from": "the Materials Project"}, {"formula": "CaGe", "space_group": "Cmcm", "share_of_atoms": 0.111, "formation_energy_eV_per_atom": -0.757, "structure_is_from": "the Materials Project"}], "energy_above_that_mixture_meV_per_atom": -18}, "structure": {"cell": {"a": 7.344, "c": 4.429}, "sites": [["Ca", "3f", 0.4176, 0, 0], ["Pd", "1a", 0, 0, 0], ["In", "3g", 0.756, 0, 0.5], ["Ge", "2d", "1/3", "2/3", 0.5]], "relaxed_in": "r²SCAN", "before_relaxation": {"source": "a calculated one from the Open Quantum Materials Database", "space_group": "P-62m", "cell": {"a": 7.405, "c": 4.45}, "sites": [["Ca", "3f", 0.4177, 0, 0], ["Pd", "1a", 0, 0, 0], ["In", "3g", 0.7552, 0, 0.5], ["Ge", "2d", "1/3", "2/3", 0.5]]}}, "notes_on_the_results": {"notes": ["The formation energy is relative to fcc Ca, fcc Pd (ferromagnetic in r²SCAN, unlike the real metal; the moments lower that metal by about 10 meV per Pd atom), tetragonal In and diamond Ge.", "The relaxed crystal is itself among the listed phases, one from OQMD.", "No moments survive from a start with parallel spins."]}, "run_times": {"relaxation_and_ground_state": ["The learned potential PET-MAD, first guess at the structure, which DFT may not use (9 atoms): 13 s on 4 vCPUs (AMD EPYC).", "r²SCAN single point, 4 runs (9 atoms): from 11 s (200 k-points, light settings) to 20 s (539 k-points) on 4 vCPUs, summing to 62 s.", "r²SCAN relaxation (9 atoms, 225 k-points, 4 steps): 23 s on 4 vCPUs (AMD EPYC).", "r²SCAN single point with band energies (9 atoms, 243 k-points, bands at 116 k-points): 16 s on 16 vCPUs (AMD EPYC).", "Together these used 11 vCPU-minutes."]}}